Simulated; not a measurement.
{"title": "HF breaking the last Si–Si back bond of (*Si)SiF₃, on Si(110), with one H on each top Si atom (after 2 HF)", "sort": "cleavage of the last back bond", "process": "chemical etching, by neutral molecules or atoms in a vacuum, with no ions, light or solvent", "equation": "(*Si)SiF₃ + HF(g) → *SiH + SiF₄(g)", "notation": "A star marks an atom that is bound to the rest of the solid, a dot a dangling bond, and (g) one molecule or atom in the gas.", "surface": "Si(110), with one H on each top Si atom. On the reacting Si atom, F took the place of H. The surface had already been through (*Si)(*SiH)₂SiF + HF(g) → (*Si)(*SiH)SiF₂ + *SiH₂. Then came (*Si)(*SiH)SiF₂ + HF(g) → (*Si)SiF₃ + *SiH₂. Each earlier step gave the lowest such product that a search found, whatever its barrier.", "molecules": ["HF, hydrogen fluoride"], "series": [{"series": "A molecule breaks one of a surface atom's bonds (the proton's relay: none; the surface: Si(110), with one H on each top Si atom; the site: 1; the bond: to *Si (a back bond); the atom's end groups: F₃; the atom's bonds to the solid: 1; the earlier steps: 2 × HF)", "what_changes": "the etchant", "here": "HF"}, {"series": "A molecule breaks one of a surface atom's bonds (the etchant: HF; the surface: Si(110), with one H on each top Si atom; the site: 1; the bond: to *Si (a back bond); the atom's end groups: F₃; the atom's bonds to the solid: 1; the earlier steps: 2 × HF)", "what_changes": "the proton's relay", "here": "none"}, {"series": "A molecule breaks one of a surface atom's bonds (the etchant: HF; the proton's relay: none; the atom's end groups: F₃; the atom's bonds to the solid: 1; the earlier steps: 2 × HF; the kind of bond: one to the solid)", "what_changes": "the surface and its site", "here": "Si(110), with one H on each top Si atom; site 1; (*Si)SiF₃; bond to *Si (a back bond)"}, {"series": "A molecule breaks one of a surface atom's bonds (the etchant: HF; the proton's relay: none; the surface: Si(110), with one H on each top Si atom; the site: 1; the atom's end groups at first: F; the kind of bond: one to the solid; the earlier steps' gas: HF)", "what_changes": "the number of earlier steps on that atom, and where an atom has unlike bonds the one that breaks", "here": "2, (*Si)SiF₃, bond to *Si (a back bond)"}, {"series": "A molecule breaks one of a surface atom's bonds (the etchant: HX; the proton's relay: none; the surface: Si(110), with one H on each top Si atom; the site: 1; the bond: to *Si (a back bond); the atom's end groups: X₃; the atom's bonds to the solid: 1; the earlier steps: 2 × HX)", "what_changes": "the halogen X", "here": "F"}], "method": {"slab": "The slab was cut from the bulk crystal, with 5 atomic layers and an H-capped back. The lowest layer and its H are held. For this record DFT relaxed all but the 24 held atoms of the slab's 88 (Si₆₀H₂₅F₃), in a periodic cell of 11.53 by 10.87 Å at 90° (1.25 nm²) that is 25 Å high. The cell's sides and the held atoms' places were set beforehand, with our DFT code, another plane-wave PAW code.", "dft": "Plane-wave PAW DFT in VASP 6.6.1, with a cutoff of 500 eV, a 2×2 mesh of k-points shifted from Γ by 0.5 and 0.5 of a step, Gaussian smearing of 0.01 eV and a dipole correction. Each gas is one molecule in a box, at the same cutoff. The PAW datasets are VASP's F_GW_new, H_GW and Si, whose projectors are applied in real space on slabs. Structures were converged on r²SCAN+rVV10's own forces, to 0.03 eV/Å unless a doubt says otherwise, by our optimiser, in which a learned potential only chooses the next point. Each energy is then a single point from a fresh start, with its total moment held at a whole number. Where a closed shell on a slab had orbitals that polarise easily, or a narrow gap, a start with opposed moments was tried too, and a triplet if that won, if the gap was narrow or, in r²SCAN+rVV10, if one atom had filled and empty levels close together. A molecule with a small gap was tried at other total moments. Other methods began from r²SCAN+rVV10's moments, and on a slab kept an open shell's total. The lowest state is given, and that search can miss a lower one. The values in HSE06-D3(BJ), rev-vdW-DF2 and RPBE are such single points on r²SCAN+rVV10's structures, and not those methods' own minima or saddles. RPBE has no dispersion term, so can put a state that dispersion binds, as it does a large adsorbed molecule, far too high. Short launches in RPBE start each run, seed its spins, and print the charges of r²SCAN+rVV10's orbitals, which they then hold still. Their energies and forces, of which VASP can warn, aren't used. HSE06's exact exchange is on VASP's coarser grid (PRECFOCK = Fast), which by an estimate puts about 1% of such cases off by 0.02 to 0.05 eV, or over 10% of a small value.", "search": "Paths were searched with the potential PET-MAD (PET-MAD-S 1.6, learned from r²SCAN without spin), with D3(BJ) added. From 1 choice of reacting atoms it relaxed 112 poses with the bonds half made, tried to climb from 16 of them to saddles, and drove the bonds from 10 other starts, and found 21 paths, repeats included. 5 of the lowest paths were then tried in DFT. The record gives one that runs downhill from the gas if there is one, and otherwise the lowest, preferring those without side reactions. Each saddle has a negative curvature in DFT, and was followed down on both sides. A lower path, or another reaction altogether, may exist. Any barrier between the gas and the path's start wasn't searched for in DFT. Beside those counts, a second search from 40 new starts, with another learned potential, offered DFT two further paths. The lowest product was also sought by a second search, from new starts.", "clusters": "A value “on a cluster” is the slab's in HSE06-D3(BJ), plus the named method's less HSE06-D3(BJ)'s on H10F4Si5, which is cut from each structure around the reacting atoms, with H on its 9 cut bonds. A gas is its own cluster. Those runs are PySCF's, all-electron and scalar-relativistic (X2C), with density fitting and no counterpoise correction. The functionals are in x2c-TZVPPall with added diffuse functions, and the VV10 and rVV10 terms are evaluated on densities that were converged without them. CCSD(T) is on restricted Hartree–Fock orbitals in x2c-TZVPPall, with a frozen core, and without the empty natural orbitals that MP2 and HSE06 hardly fill. MP2 adds those orbitals and the step to x2c-QZVPPall with diffuse functions, without extrapolating. Whatever the cluster leaves out, such as most of a molecule's binding by dispersion, stays the hybrid's. As a test of the cut, the change from r²SCAN+rVV10 to HSE06-D3(BJ) in the barrier differs by 0.01 eV between cluster and slab, or 1% of that value. In six steps of deposition, ωB97M-V's values on a cluster lay a mean 0.07 eV (6%) from its values on the whole slab in our DFT code, mostly binding more, and 0.19 eV (25%) for one adsorption.", "zero_point_terms": "They are harmonic, from the vibrations of 10 atoms at and around the reacting bonds, with all the others held. DFT's are from central differences of 0.03 Å, which soften the turning of an X–H, so that a free H₂'s or HF's reads up to about 200i cm⁻¹. "}, "known_errors": ["Where 17 saddles from the same search were set against experiments, mostly for small molecules on silicon and metals, r²SCAN+rVV10's energy from the gas was off by 0.38 eV on average (70% of their mean size), and too low in 16. Against seven measured activation energies of eliminations from silanes, halodisilanes and germanes in the gas, r²SCAN+rVV10 with zero-point terms was off by 0.18 eV on average (8%), and missed our mark on the changes between like reactions (0.28 eV off, or about 100% of their mean size). On those molecules ωB97M-V (7%) and CCSD(T) (5%) met our marks. The highest step of one atom's removal didn't predict the measured activation energies of eight whole etches of Si and SiO₂, and missed our mark. Three of those, all by halogens or their atoms, had a stage for which no path to a stable product was found, and the other five were off by 0.8 eV on average (about 80%). These checks, and any counts of repeated searches, are from calculations in our DFT code, another code. The quickest 26 of 28 steps that were searched afresh in both codes had the same sort of outcome, though in one a search found only a part of the path. Their r²SCAN+rVV10 barriers and other energies differed by a mean 0.018 eV (under 2%), and by at most 0.05 eV but for two reaction energies (0.13 and 0.28 eV), whose searches probably found different products. The other 2 weren't compared.", "In a random 44 steps with a whole barrier, a harder search from another seed moved that by a mean 0.04 eV (3%), and lowered no highest saddle by over 0.05 eV, but in two it found only a barrier 0.3 or 0.5 eV (5 or 48%) higher. Of eight with a partial or stray path, it lowered one by 1.05 eV (75% of those barriers' mean). Of 11 with no barrier, it gave a saddle in one. ", "Energies are electronic ones, extrapolated to no smearing, with no zero-point, thermal or entropy terms and no spin–orbit coupling. They hold for this slab and coverage, and the slab's size wasn't varied for this case.", "A surface that earlier steps prepared may not be in its lowest form. ", "The earlier steps leave the group in a pit, where its neighbours' new atoms can press on it, and its leaving relieves that strain. "], "reacting_bonds": {"mechanism_searched": "The reacting Si atom gains F, and the Si atom from which it parts gains H.", "site_and_mechanism": "directly", "bonds_to_form": ["Si49–F89", "Si46–H90"], "bonds_to_break": ["F89–H90", "Si49–Si46"]}, "outcome": "One saddle was found on the path.", "values": [{"quantity": "barrier", "definition": "The energy of the saddle less that of the path's start.", "eV": {"r²SCAN+rVV10": 1.54, "CCSD(T) on a cluster": 1.91, "HSE06-D3(BJ)": 1.74, "rev-vdW-DF2": 1.56, "RPBE": 1.81, "ωB97M-V on a cluster": 1.78}, "agreement": "The slab's 3 methods with dispersion span 0.20 eV, or 13% of r²SCAN+rVV10's value.", "zero_point_term_to_add_eV": {"r²SCAN+rVV10": -0.11}}, {"quantity": "saddle's energy from the gas", "definition": "The energy of the saddle less that of the reactants apart. It's negative where the saddle lies below the gas's level.", "eV": {"r²SCAN+rVV10": 1.31, "CCSD(T) on a cluster": 1.74, "HSE06-D3(BJ)": 1.56, "rev-vdW-DF2": 1.36, "RPBE": 1.79, "ωB97M-V on a cluster": 1.6}, "agreement": "The slab's 3 methods with dispersion agree on the sign, and span 0.25 eV, or 19% of r²SCAN+rVV10's value. RPBE, without dispersion, has the same sign as r²SCAN+rVV10.", "zero_point_term_to_add_eV": {"r²SCAN+rVV10": -0.06}}, {"quantity": "reverse barrier", "definition": "The energy of the saddle less that of the path's end.", "eV": {"r²SCAN+rVV10": 4.14, "CCSD(T) on a cluster": 4.63, "HSE06-D3(BJ)": 4.19, "rev-vdW-DF2": 4.02, "RPBE": 4.9, "ωB97M-V on a cluster": 4.43}, "agreement": "The slab's 3 methods with dispersion span 0.17 eV, or 4% of r²SCAN+rVV10's value.", "zero_point_term_to_add_eV": {"r²SCAN+rVV10": -0.09}}, {"quantity": "adsorption energy", "definition": "The energy of the path's start less that of the reactants apart. It's negative where the gas binds, before it reacts. Only places near the reacting sites were searched.", "eV": {"r²SCAN+rVV10": -0.22, "CCSD(T) on a cluster": -0.17, "HSE06-D3(BJ)": -0.18, "rev-vdW-DF2": -0.19, "RPBE": -0.03, "ωB97M-V on a cluster": -0.18}, "agreement": "The slab's 3 methods with dispersion agree on the sign, and span 0.04 eV, or 18% of r²SCAN+rVV10's value.", "zero_point_term_to_add_eV": {"r²SCAN+rVV10": 0.05}}, {"quantity": "reaction energy", "definition": "The energy of the products apart less that of the reactants apart. It's negative where the step releases energy. The surface after was relaxed from this path's end, and may not be in its lowest form.", "eV": {"r²SCAN+rVV10": -2.59, "CCSD(T) on a cluster": -2.65, "HSE06-D3(BJ)": -2.37, "rev-vdW-DF2": -2.44, "RPBE": -3.29, "ωB97M-V on a cluster": -2.59}, "agreement": "The slab's 3 methods with dispersion agree on the sign, and span 0.22 eV, or 8% of r²SCAN+rVV10's value. RPBE, without dispersion, has the same sign as r²SCAN+rVV10.", "zero_point_term_to_add_eV": {"r²SCAN+rVV10": 0.02}}, {"quantity": "reaction energy before anything leaves", "definition": "The energy of the path's end less that of the reactants apart.", "eV": {"r²SCAN+rVV10": -2.83, "CCSD(T) on a cluster": -2.89, "HSE06-D3(BJ)": -2.64, "rev-vdW-DF2": -2.65, "RPBE": -3.11, "ωB97M-V on a cluster": -2.83}, "agreement": "The slab's 3 methods with dispersion agree on the sign, and span 0.19 eV, or 7% of r²SCAN+rVV10's value. RPBE, without dispersion, has the same sign as r²SCAN+rVV10.", "zero_point_term_to_add_eV": {"r²SCAN+rVV10": 0.04}}, {"quantity": "desorption energy of what leaves", "definition": "The energy of the products apart less that of the path's end. It includes the surface's relaxation afterwards, and no barrier to it was searched for.", "eV": {"r²SCAN+rVV10": 0.23, "CCSD(T) on a cluster": 0.24, "HSE06-D3(BJ)": 0.26, "rev-vdW-DF2": 0.21, "RPBE": -0.19, "ωB97M-V on a cluster": 0.25}, "agreement": "The slab's 3 methods with dispersion agree on the sign, and span 0.05 eV, or 22% of r²SCAN+rVV10's value. RPBE, without dispersion, has the opposite sign to r²SCAN+rVV10.", "zero_point_term_to_add_eV": {"r²SCAN+rVV10": -0.02}}], "rate_constants": {"about": "log₁₀ of rates in s⁻¹ over one saddle at one site, by harmonic transition-state theory. Each takes its method's energies, and r²SCAN+rVV10's quantum vibrations of the atoms that the zero-point terms cover, with those under 50 cm⁻¹ raised to that. The spread is that of the methods with dispersion. It isn't the whole error, since tunnelling, other paths, anharmonic motion and the other atoms' entropy are left out. None is given where a barrier is too low for the theory, or from a molecule that the method binds by under 3kT. They haven't been checked against measurements, and aren't rates of growth or etching.", "tables": [{"of": "From the gas over the saddle. It's for a free site and an ideal gas at 1 Torr, and holds while adsorbed molecules mostly desorb again. None is given where they would mostly fill the site.", "rates": [{"celsius": 25, "log10_per_second": {"r²SCAN+rVV10": -18.5, "CCSD(T) on a cluster": -25.7, "HSE06-D3(BJ)": -22.6, "rev-vdW-DF2": -19.4, "RPBE": -26.5, "ωB97M-V on a cluster": -23.3}, "spread_in_decades": 7.2}, {"celsius": 250, "log10_per_second": {"r²SCAN+rVV10": -9.5, "CCSD(T) on a cluster": -13.6, "HSE06-D3(BJ)": -11.9, "rev-vdW-DF2": -10.0, "RPBE": -14.1, "ωB97M-V on a cluster": -12.3}, "spread_in_decades": 4.1}, {"celsius": 600, "log10_per_second": {"r²SCAN+rVV10": -4.6, "CCSD(T) on a cluster": -7.1, "HSE06-D3(BJ)": -6.0, "rev-vdW-DF2": -4.9, "RPBE": -7.4, "ωB97M-V on a cluster": -6.3}, "spread_in_decades": 2.5}]}, {"of": "From the path's start over the saddle. The molecule can desorb instead, so this doesn't rank gases by how readily they react.", "rates": [{"celsius": 25, "log10_per_second": {"r²SCAN+rVV10": -12.8, "CCSD(T) on a cluster": -19.1, "HSE06-D3(BJ)": -16.2, "rev-vdW-DF2": -13.1, "RPBE": null, "ωB97M-V on a cluster": -16.9}, "spread_in_decades": 6.3}, {"celsius": 250, "log10_per_second": {"r²SCAN+rVV10": -2.5, "CCSD(T) on a cluster": null, "HSE06-D3(BJ)": null, "rev-vdW-DF2": -2.7, "RPBE": null, "ωB97M-V on a cluster": null}}]}, {"of": "Backwards from the path's end over the saddle. The molecule can desorb instead, so this doesn't rank gases by how readily they react.", "rates": [{"celsius": 25, "log10_per_second": {"r²SCAN+rVV10": -57.3, "CCSD(T) on a cluster": -65.7, "HSE06-D3(BJ)": -58.2, "rev-vdW-DF2": -55.3, "RPBE": null, "ωB97M-V on a cluster": -62.3}, "spread_in_decades": 10.4}, {"celsius": 250, "log10_per_second": {"r²SCAN+rVV10": -27.8, "CCSD(T) on a cluster": -32.6, "HSE06-D3(BJ)": -28.4, "rev-vdW-DF2": -26.7, "RPBE": null, "ωB97M-V on a cluster": -30.7}, "spread_in_decades": 5.9}, {"celsius": 600, "log10_per_second": {"r²SCAN+rVV10": null, "CCSD(T) on a cluster": -15.0, "HSE06-D3(BJ)": -12.4, "rev-vdW-DF2": null, "RPBE": null, "ωB97M-V on a cluster": -13.8}}]}]}, "notes": ["A separate search over sites and conformers found no product of this equation alone that lies more than 0.05 eV below this path's."], "states": {"about": "All of these are r²SCAN+rVV10's, unless a key names another method. An atom's number is its place in the cell, and a bonded neighbour is any atom within about 1.3 times the sum of the covalent radii, which at a saddle can be a mere contact. Energies count from the surface before the step, with any arriving gas far away. An imaginary wavenumber is from DFT's curvature along a direction that the optimiser's model gave, so its size is roughly a lower limit. Stiff vibrations are the harmonic ones above 1300 cm⁻¹, of the atoms around the reacting bonds alone. A slab's gap and edges are those of the whole thin slab at its k-points, surface states and underside included, so they aren't the material's own. Those points omit Γ, so they can overstate even the slab's gap, and serve only to compare states. Where a molecule has no bound empty level, its LUMO is a state of its box. The dipole is the whole cell's, and is positive where its positive end is on top. Bader's charges are left out where their basins were doubtful, and on a slab with covalent bonds between like atoms, where their signs can mislead. Hirshfeld's are on another scale, and are usually several times smaller. ", "in_order": [{"state": "the surface before the step", "is": "a minimum", "lengths_Å": {"Si49–Si46": 2.4}, "bonded_neighbours_Å": {"Si46": "Si37 2.35, Si39 2.36, Si49 2.40, Si28 2.44", "Si49": "F85 1.59, F87 1.59, F84 1.59, Si46 2.40"}, "hirshfeld_charges_e": {"Si46": 0.02, "Si49": 0.47}, "gap_eV": {"r²SCAN+rVV10": 2.06, "HSE06-D3(BJ)": 2.5}, "band_edges_from_the_vacuum_eV": {"r²SCAN+rVV10": {"highest_filled": -5.54, "lowest_empty": -3.48}, "HSE06-D3(BJ)": {"highest_filled": -5.8, "lowest_empty": -3.3}}, "dipole_e_Å": -0.18}, {"state": "the arriving gas", "is": "a molecule of HF", "lengths_Å": {"F89–H90": 0.92}, "stiff_vibrations_per_cm": [4055], "bonded_neighbours_Å": {"F89": "H90 0.92", "H90": "F89 0.92"}, "hirshfeld_charges_e": {"F89": -0.22, "H90": 0.22}, "homo_lumo_gap_eV": {"r²SCAN+rVV10": 9.72, "HSE06-D3(BJ)": 10.73}}, {"state": "the path's start", "is": "a minimum", "energy_eV": -0.22, "lengths_Å": {"Si49–F89": 4.24, "Si46–H90": 5.0, "F89–H90": 0.93, "Si49–Si46": 2.4}, "stiff_vibrations_per_cm": [3908], "bonded_neighbours_Å": {"Si46": "Si37 2.36, Si39 2.36, Si49 2.40, Si28 2.45", "Si49": "F85 1.59, F87 1.59, F84 1.61, Si46 2.40", "F89": "H90 0.93", "H90": "F89 0.93"}, "hirshfeld_charges_e": {"Si46": 0.02, "Si49": 0.47, "F89": -0.21, "H90": 0.15}, "gap_eV": {"r²SCAN+rVV10": 2.06, "HSE06-D3(BJ)": 2.49}, "dipole_e_Å": -0.42}, {"state": "the saddle", "is": "a saddle", "energy_eV": 1.31, "lengths_Å": {"Si49–F89": 1.89, "Si46–H90": 1.93, "F89–H90": 1.11, "Si49–Si46": 2.77}, "angles_deg": {"H90–F89–Si49": 74, "Si46–Si49–F89": 78, "F89–H90–Si46": 163, "Si49–Si46–H90": 43}, "imaginary_wavenumber_per_cm": 798, "stiff_vibrations_per_cm": [1563], "bonded_neighbours_Å": {"Si46": "Si39 2.36, Si37 2.37, Si28 2.45, Si49 2.77", "Si49": "F85 1.58, F84 1.59, F87 1.60, F89 1.89, Si46 2.77", "F89": "H90 1.11, Si49 1.89", "H90": "F89 1.11"}, "hirshfeld_charges_e": {"Si46": 0.01, "Si49": 0.5, "F89": -0.07, "H90": 0.07}, "gap_eV": {"r²SCAN+rVV10": 1.94, "HSE06-D3(BJ)": 2.39}, "dipole_e_Å": -0.25}, {"state": "the path's end", "is": "a minimum", "energy_eV": -2.83, "lengths_Å": {"Si49–F89": 1.56, "Si46–H90": 1.49, "F89–H90": 2.48, "Si49–Si46": 5.03}, "stiff_vibrations_per_cm": [2209], "bonded_neighbours_Å": {"Si46": "H90 1.49, Si28 2.34, Si39 2.35, Si37 2.35", "Si49": "F84 1.56, F85 1.56, F87 1.56, F89 1.56", "F89": "Si49 1.56", "H90": "Si46 1.49"}, "hirshfeld_charges_e": {"Si46": 0.05, "Si49": 0.68, "F89": -0.14, "H90": -0.07}, "gap_eV": {"r²SCAN+rVV10": 2.12, "HSE06-D3(BJ)": 2.56}, "dipole_e_Å": -0.04}, {"state": "the surface after the step", "is": "a minimum", "lengths_Å": {"Si46–H90": 1.49}, "stiff_vibrations_per_cm": [2180], "bonded_neighbours_Å": {"Si46": "H90 1.49, Si37 2.34, Si39 2.34, Si28 2.34", "H90": "Si46 1.49"}, "hirshfeld_charges_e": {"Si46": 0.06, "H90": -0.07}, "gap_eV": {"r²SCAN+rVV10": 2.12, "HSE06-D3(BJ)": 2.55}, "band_edges_from_the_vacuum_eV": {"r²SCAN+rVV10": {"highest_filled": -5.35, "lowest_empty": -3.23}, "HSE06-D3(BJ)": {"highest_filled": -5.59, "lowest_empty": -3.03}}, "dipole_e_Å": -0.02}, {"state": "the leaving gas", "is": "a molecule of SiF₄", "lengths_Å": {"Si49–F89": 1.56}, "bonded_neighbours_Å": {"Si49": "F87 1.56, F85 1.56, F84 1.56, F89 1.56", "F89": "Si49 1.56"}, "hirshfeld_charges_e": {"Si49": 0.7, "F89": -0.17}, "homo_lumo_gap_eV": {"r²SCAN+rVV10": 10.5, "HSE06-D3(BJ)": 11.51}}]}, "structures": {"about": "Positions in Å of the reacting groups and the atoms that hold them, with the vacuum along +z. The minima and saddles are r²SCAN+rVV10's. The slab is periodic in its plane, so two bonded atoms may be printed a cell apart.", "the path's start": "Si28 5.77 4.06 11.21; Si37 3.80 1.27 13.02; Si39 7.71 1.27 13.01; Si46 5.75 2.58 13.15; Si49 5.64 2.89 15.54; F84 5.92 1.44 16.18; F85 4.19 3.13 16.13; F87 6.61 3.75 16.45; F89 6.24 -0.40 18.14; H90 6.16 0.37 17.62", "the saddle": "Si28 5.77 4.04 11.22; Si37 3.80 1.27 13.00; Si39 7.73 1.27 13.07; Si46 5.78 2.58 13.18; Si49 6.07 2.86 15.92; F84 5.80 1.47 16.63; F85 5.98 4.00 17.02; F87 7.66 2.75 15.78; F89 4.20 2.99 15.71; H90 4.62 2.94 14.68", "the path's end": "Si28 5.77 4.08 11.02; Si37 3.84 1.35 12.96; Si39 7.69 1.35 12.96; Si46 5.77 2.69 12.91; Si49 5.82 2.73 17.94; F84 5.68 1.30 18.55; F85 4.70 3.65 18.52; F87 7.22 3.32 18.30; F89 5.68 2.65 16.39; H90 5.77 3.59 14.09"}, "run_times": ["search for the lowest product with the learned potential PET-MAD and D3(BJ), 3 runs (86 to 90 atoms): 181 to 248 s each on 16 vCPUs (AMD EPYC).", "relaxations with the learned potential PET-MAD and D3(BJ) (88 atoms): 217 s on 8 vCPUs (AMD EPYC).", "search for the step's paths with the learned potential PET-MAD and D3(BJ) (90 atoms): 3,407 s on 16 vCPUs (AMD EPYC).", "starts for a second search with the learned potential PET-MAD and D3(BJ) (90 atoms): 355 s on 8 vCPUs (AMD EPYC).", "searches for saddles and their ends with a learned potential, and not DFT (90 atoms): 237 s on one shared H100.", "single points on a second search's paths with the learned potential PET-MAD and D3(BJ) (90 atoms): 159 s on 4 vCPUs (AMD EPYC).", "first guesses at the step's saddles with the learned potential PET-MAD and D3(BJ) (90 atoms): 231 s on 16 vCPUs (Intel Xeon).", "relaxations with a learned potential, and not DFT (85 atoms): 5 s on one shared H100.", "checks of the proposed structures with the learned potential PET-MAD and D3(BJ) (90 atoms): 26 s on 8 vCPUs (Intel Xeon).", "single points of a molecule or a capped cluster in HSE06-D3(BJ), ωB97M-V, r²SCAN+rVV10, in a triple-zeta basis, in PySCF, 7 runs (2 to 19 atoms): 10 to 167 s each on 8 vCPUs (AMD EPYC, Intel Xeon).", "CCSD(T) of a molecule or a capped cluster in a triple-zeta basis, with MP2 in a quadruple-zeta one, in PySCF, 4 runs (17 to 19 atoms): 321 to 1,284 s each on 16 vCPUs (AMD EPYC, Intel Xeon).", "CCSD(T) of a molecule or a capped cluster in a triple-zeta basis, with MP2 in a quadruple-zeta one, in PySCF, 3 runs (2 to 14 atoms): 10 to 57 s each on 8 vCPUs (AMD EPYC, Intel Xeon)."]}